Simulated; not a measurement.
{"formula": "Na2CdGeS4", "space_group": "I-4", "property": "spin–orbit splittings at the band edges", "method": {"name": "r²SCAN with spin–orbit coupling", "program": "dft", "known_error": "In our tests on 11 semiconductors with no atom heavier than tellurium, r²SCAN's split-off energies were typically 5% under the measured ones (in Carrier and Wei, arXiv:cond-mat/0403409), while its gaps are usually too narrow, and its spin splittings have had only one test against measurement (Sakano et al., arXiv:1205.3005)."}, "notes": ["The bands, and so the gap, were made self-consistent with spin–orbit coupling, with no atom moved.", "The remaining notes are on the crystal's structure and ground state.", "The gap in r²SCAN+rVV10 is typically 20 to 30% too narrow, by our tests."], "values": {"r²SCAN_gap_without_the_coupling_eV": 2.87, "r²SCAN_gap_with_the_coupling_eV": 2.86, "valence_top_at": "Γ", "conduction_bottom_at": "Γ", "valence_spin_splitting_meV": 0, "valence_spin_splitting_coefficient_α_eV_Å": "under 0.05", "conduction_spin_splitting_meV": 0, "conduction_spin_splitting_coefficient_α_eV_Å": "under 0.05"}, "structure": {"cell": {"a": 6.464, "c": 9.26}, "sites": [["Na", "2a", 0, 0, 0], ["Na", "2c", 0, 0.5, 0.25], ["Cd", "2b", 0, 0, 0.5], ["Ge", "2d", 0, 0.5, 0.75], ["S", "8g", 0.1983, 0.2817, 0.6277]], "relaxed_in": "r²SCAN+rVV10", "starting_structure": "a calculated one, made by putting other elements into a structure from the Materials Project or the Crystallography Open Database and relaxing it with the learned potential PET-OMat"}, "ground_state": {"method": "r²SCAN+rVV10", "program": "dft", "energy_above_hull_meV_per_atom": 20, "magnetic_order": "none"}, "notes_on_the_results": {"notes": ["Without the coupling, neither edge is a threefold level that lies clear of the other bands, so no split-off energy is given.", "Spins at the valence edge: the band's two branches lie within 1 meV of each other. Near Γ they have no splitting that is linear in k, or one with a coefficient under 0.05 eV Å. The fit gives about 0.031, which is too small to be resolved here.", "Spins at the conduction edge: the band's two branches lie within 1 meV of each other. Near Γ they have no splitting that is linear in k, or one with a coefficient under 0.05 eV Å.", "The remaining notes are on the crystal's structure and ground state.", "The crystal's relaxation began in space group C2 with 8 atoms in the primitive cell, and ended within 0.03 Å of the higher symmetry of space group I-4."]}, "run_times": {"this_property": ["r²SCAN single point, 2 runs (8 atoms): 16 s (48 k-points) and 39 s (192 k-points) on 4 vCPUs (Intel Xeon).", "r²SCAN single point with band energies, 2 runs (8 atoms, 48 k-points): 9 s (bands at 5 k-points) and 52 s (bands at 119 k-points) on 4 vCPUs (Intel Xeon).", "r²SCAN+SOC single point with band energies (8 atoms, 48 k-points, with a search for the band edges over many further k-points): 42 s on 16 vCPUs (Intel Xeon).", "Together these used 19 vCPU-minutes."]}}